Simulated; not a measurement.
{"formula": "NaPr2RuO6", "space_group": "P2_1/c", "property": "altermagnetism and spin splitting", "method": {"name": "r²SCAN", "program": "our DFT code", "known_error": "Its classing of a given order agreed with a second analysis for all 137 antiferromagnets in our tests, and r²SCAN overstated the largest splitting by 40% in the one metal that we set against photoemission (Yang et al., arXiv:2405.12575)."}, "notes": ["These values belong to the calculated collinear order, which may well not be the real one, and another order would have others.", "A mean splitting is over a k-mesh with points where symmetry allows no splitting, which in our tests made it typically 5% too low, and can hide most of a small one.", "The class leaves out the moments of the 4f electrons that are held in the core, and so holds only while those have no order of their own.", "The remaining notes are on the crystal's structure and ground state.", "Pr is calculated as trivalent, with its 4f electrons held in the core, so their moment and levels are left out. Its PAW file is pslibrary's, regenerated with an added f projector that was set by agreement with VASP.", "Pr's filled 4f level can really lie above the anions' bands, and narrow the gap greatly.", "r²SCAN can choose the wrong magnetic order, or give one to a crystal that really has none."], "caution": "Some of these results are doubtful; see the notes after them.", "structure": {"cell": {"a": 5.538, "b": 5.943, "c": 9.63, "beta": 124.28}, "sites": [["Na", "2a", 0, 0, 0], ["Pr", "4e", 0.2283, 0.0708, 0.7476], ["Ru", "2d", 0.5, 0, 0.5], ["O", "4e", 0.1616, 0.1744, 0.4509], ["O", "4e", 0.27, 0.7205, 0.4374], ["O", "4e", 0.3787, 0.0425, 0.2685]], "relaxed_in": "r²SCAN", "starting_structure": "a measured one from the Crystallography Open Database"}, "values": {"is_altermagnet_without_4f_moments": true, "largest_spin_moment_within_a_sphere_without_4f_moments_μB": 1.59, "wave_type": "d", "mean_splitting_in_the_top_1_eV_of_filled_states_eV": 0.02, "mean_splitting_in_the_bottom_1_eV_of_empty_states_eV": 0.01, "largest_splitting_in_those_filled_states_eV": 0.123, "is_clearly_below_other_sorts_of_order": false, "best_other_order_less_best_altermagnet_meV_per_magnetic_atom": 0.2}, "ground_state": {"method": "r²SCAN", "program": "our DFT code", "energy_above_hull_meV_per_atom": 0, "magnetic_order_without_4f_moments": "antiferromagnetic"}, "notes_on_the_results": {"notes": ["In the calculated order, spins are parallel out to 5.54 Å, and opposed in all of the Ru–Ru pairs at 5.66 Å and in all at 5.71 Å. The real crystal's pattern can be another.", "It is an altermagnet, of d-wave type. No translation or inversion takes one spin's atoms to the other's, but a twofold screw rotation does. So the two spins' bands are split, with a sign that changes across two surfaces through Γ. Of the orders that were searched, the best that isn't an altermagnet lies within 0.5 meV per Ru of it, which is too close to rank. That compares the best order of each sort on the structure and k-points of the search's rougher runs, and so leaves out what each gains by relaxing. An order that alternates from cell to cell is no altermagnet. For each of the 7 distinct ways to double the cell, the one that is most like this order was also run, with no atom moved from this order's own relaxed structure. The lowest of those, which alternates across the (010) planes, lies within 0.5 meV per Ru of it, which is too close to rank. The energy that is given for the best other order counts the lowest of the doubled cells too.", "The splittings leave out spin–orbit coupling, and are between each band and the same band of the other spin at its k-point. The largest splitting found in the top 1 eV of the filled states is 0.12 eV, between −1.08 and −0.96 eV from the valence top, at a point near k = (0.3, 0.3, −0.17). Bands are paired in order of energy, which understates a splitting where they cross. Here k is in the reciprocal axes of the conventional cell.", "The remaining notes are on the crystal's structure and ground state.", "Without a U, the gap in r²SCAN of a compound with moments on an open d shell can be several times too narrow.", "The ground state leaves out spin–orbit coupling, which is strong on Ru, and can change or remove the moments, and with them the order and any gap."]}, "run_times": {"this_property": ["Our DFT code, r²SCAN single point, 8 runs (spin-polarised): from 19 s (20 atoms, 96 k-points) to 96 s (40 atoms, 48 k-points) on 16 vCPUs (AMD EPYC), summing to 6.4 min."]}}